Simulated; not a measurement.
{"formula": "Zn3In2S6", "space_group": "P3m1", "property": "the band gap in LAK, TASK, mTASK or HLE17, semilocal stand-ins for a hybrid", "method": {"name": "a meta-GGA made for gaps, starting from the crystal as relaxed in r²SCAN+rVV10", "program": "VASP 6.6.1", "settings": {"functional": "mTASK"}, "run_in": "mTASK", "in_general": "Each meta-GGA is self-consistent on the ground state's structure and magnetic order, without spin–orbit coupling. In our tests against measured gaps, mean errors for s–p semiconductors and wide-gap insulators were: TASK +0.1 and −0.5 eV, mTASK +0.4 and +0.5, LAK −0.2 and −2.4, HLE17 −0.3 and −1.7, and r²SCAN −0.6 and −2.5. All were low for oxides with empty d shells, and TASK averaged −0.7 in oxides and fluorides. VASP gives the levels, and our own scripts find the band edges. Any check in GPAW calls Libxc through a wrapper of our own for LAK and HLE17, and makes some of its PAW files afresh."}, "values": {"band_gap_in_mTASK_in_eV": 0.75, "excess_of_the_least_direct_gap_over_the_band_gap_in_mTASK_in_eV": 0}, "structure": {"cell": {"a": 3.859, "c": 18.157}, "sites": [["Zn", "1a", 0, 0, 0], ["Zn", "1a", 0, 0, 0.4221], ["Zn", "1b", "1/3", "2/3", 0.5892], ["In", "1b", "1/3", "2/3", 0.1845], ["In", "1c", "2/3", "1/3", 0.7957], ["S", "1a", 0, 0, 0.2401], ["S", "1a", 0, 0, 0.556], ["S", "1a", 0, 0, 0.8764], ["S", "1b", "1/3", "2/3", 0.0461], ["S", "1b", "1/3", "2/3", 0.3847], ["S", "1b", "1/3", "2/3", 0.7232]], "relaxed_in": "r²SCAN+rVV10", "starting_structure": "a calculated one from the Materials Project"}, "notes_on_the_results": {"notes": ["Band gap in mTASK, by VASP, on the structure that r²SCAN+rVV10 gave: 0.75 eV, direct, at Γ.", "Band gap in r²SCAN+rVV10 itself, by our DFT code in the ground state: 0.32 eV, direct, at Γ."]}, "run_times": {"this_calculation": ["VASP, mTASK ground state and band-edge search (11 atoms, 144 k-points): 11 min on 16 vCPUs (Intel Xeon)."]}}